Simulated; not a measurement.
{"formula": "Ba2Fe2Si2C", "space_group": "C2/m", "property": "Bader charges", "method": {"name": "r²SCAN, with Bader's analysis of the density", "program": "our DFT code", "known_error": "In our tests on over 100 crystals, our DFT code's and VASP's mean charges of an element differed by 0.01 e in the median, and by about 0.3 e at most, in perchlorates, where our DFT code's match a calculation with all the electrons."}, "notes": ["A Bader charge is not an oxidation state: in a salt it's usually smaller, and in an alloy it also counts how the atoms share the space.", "Our own script averages the atoms' charges, and gives any maximum of the density on a bond between two like atoms of a non-metal or metalloid to those atoms.", "Electrons between the atoms, as in an electride, count as an atom's unless the density has a maximum there.", "The remaining notes are on the crystal's structure and ground state.", "r²SCAN puts the magnetic metals Cr, Fe and Co too low in energy beside many of their compounds, so one that has been made can seem unstable, most of all where that element is among its competing phases.", "r²SCAN can give a metal moments that are too large, or that the real one lacks, and can choose the wrong order."], "values": {"mean_charges_e": {"Ba": 1.25, "Fe": 0.0, "Si": -0.65, "C": -1.19}, "mean_basin_volumes_Å3": {"Ba": 27.2, "Fe": 15.2, "Si": 25.8, "C": 15.2}}, "structure": {"cell": {"a": 11.505, "b": 4.146, "c": 7.723, "beta": 124.62}, "sites": [["Ba", "4i", 0.4435, 0, 0.6866], ["Fe", "4i", 0.1763, 0, 0.0657], ["Si", "4i", 0.2156, 0, 0.8029], ["C", "2a", 0, 0, 0]], "relaxed_in": "r²SCAN", "starting_structure": "a calculated one from the Alexandria database"}, "ground_state": {"method": "r²SCAN", "program": "our DFT code", "energy_above_hull_meV_per_atom": 158, "magnetic_order": "antiferromagnetic"}, "run_times": {"this_property": ["Our DFT code, r²SCAN single point with Bader charges (7 atoms, 672 k-points, spin-polarised): 51 s on 16 vCPUs (AMD EPYC)."]}}